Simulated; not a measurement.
{"formula": "Zn2InGa6", "space_group": "C2/m", "property": "orbital make-up of the electronic states", "method": {"name": "r²SCAN, with Löwdin's projections of the states", "program": "our DFT code", "known_error": "In our tests on 61 crystals, our DFT code and VASP agreed within 0.05 eV on a centre and 1 point on a share nine times in ten, but another choice of orbitals often changes a share by 10 to 60% of itself, and typically moves a centre by 0.1 eV, or by 0.3 for an early metal's d and 0.7 for a metal's p."}, "notes": ["Our DFT code projects the states on free atoms' orbitals, made orthogonal by Löwdin's method, and our own script averages over energy, so counts and shares are approximate.", "A shell's centre is the mean energy of the middle 80% of its filled states, over all its element's atoms, and its marks are the means around their 10% and 90% points. Its count includes its share of the bonds, so a formally empty shell has one too.", "In our tests against measurement (in arXiv:1505.05245 and arXiv:2007.11150), r²SCAN put the d states of Zn and Cd 1.6 to 3.2 eV too high.", "Energies are from the Fermi level, and states are counted down to −17 eV. A shell may have gaps between its marks, so its centre is a mean and needn't be a level. Weight in a distant band can pull a mark far out, and the centre too.", "Densities of states are of both spins, and are converged to about 5%, except beside narrow peaks and in dips. Those at the Fermi level are averaged over about 0.1 eV, so beside a steep edge they take in its tail.", "The rest of the states lies in shells that aren't named, such as most elements' outer s, or in no orbital, as between the atoms. Most metals' empty p shells aren't projected on, so their neighbours' counts and shares take in part of that weight.", "These states are calculated without spin–orbit coupling, which would split In 5p."], "values": {"filled_shells": {"Zn 3d": {"electrons_per_atom": 9.9, "centre_eV": -7.75, "lower_mark_eV": -8.2, "upper_mark_eV": -7.4}, "In 5s": {"electrons_per_atom": 1.4, "centre_eV": -4.29, "lower_mark_eV": -8.5, "upper_mark_eV": -0.9}, "In 5p": {"electrons_per_atom": 1.6, "centre_eV": -4.13, "lower_mark_eV": -9.3, "upper_mark_eV": -0.6}, "Ga 4s": {"electrons_per_atom": 1.2, "centre_eV": -5.96, "lower_mark_eV": -9.9, "upper_mark_eV": -1.6}, "Ga 4p": {"electrons_per_atom": 2.1, "centre_eV": -3.82, "lower_mark_eV": -8.6, "upper_mark_eV": -0.7}}, "states_at_the_fermi_level_per_eV_per_atom": 0.36, "mean_states_per_eV_per_atom_in_ranges_from_the_fermi_level": {"−1.5 to 0 eV": 0.35, "−0.3 to 0 eV": 0.35, "0 to 0.3 eV": 0.33, "0 to 1.5 eV": 0.37}, "shares_at_the_fermi_level_percent": {"Ga 4p": 58, "Ga 4s": 16, "In 5p": 9, "In 5s": 5, "Zn 3d": 1, "the rest": 10}, "states_at_the_fermi_level_per_eV_per_atom_of_its_element": {"Zn 3d": 0.012, "In 5s": 0.17, "In 5p": 0.3, "Ga 4s": 0.085, "Ga 4p": 0.31}}, "structure": {"cell": {"a": 5.404, "b": 11.29, "c": 5.806, "beta": 106.08}, "sites": [["Zn", "4g", 0, 0.1097, 0], ["In", "2c", 0, 0, 0.5], ["Ga", "4i", 0.4497, 0, 0.223], ["Ga", "8j", 0.0735, 0.2815, 0.2916]], "relaxed_in": "r²SCAN", "starting_structure": "a calculated one from the Alexandria database"}, "ground_state": {"method": "r²SCAN", "program": "our DFT code", "energy_above_hull_meV_per_atom": 107, "magnetic_order": "none"}, "notes_on_the_results": {"notes": ["Within 1.5 eV of the Fermi level the density of states, per eV and atom and averaged over about 0.1 eV, is highest (0.42) at +1.05 eV. Within 1.5 eV of the Fermi level it is lowest (0.33) at +0.25 eV."]}, "run_times": {"this_property": ["Our DFT code, r²SCAN single point with density of states (9 atoms, 448 k-points, 2,352-point k-mesh for the density of states): 76 s on 16 vCPUs (Intel Xeon)."]}}